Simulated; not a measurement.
{"reaction": "AuI → Au + I", "what": "Loss of I from gold monoiodide as a radical, in the gas", "about": "Each species is calculated as one uncharged molecule in vacuum, in its lowest form found, whatever its form in a real solid, liquid or vapour. Molecules are chosen to fill series, and some have never been made.", "series": ["Loss of I from MI as a radical, in the gas", "Loss of X from AuX as a radical, in the gas"], "method": {"program": "The DFT code, in Gaussian basis sets, with all electrons and scalar relativity (X2C).", "structures": "Shapes, conformers and spins were searched with the learned potential OrbMol-v2. The lowest few of each spin were then relaxed in PBE0-D3(BJ), which also gave the harmonic vibrations. That used x2c-TZVPPall on C and H, and the energies' basis on other atoms.", "energies": "Single points on those structures, each with a search for lower electronic states, in x2c-TZVPPall (quadruple zeta from K on) with added diffuse functions, and with no counterpoise correction. Open shells are unrestricted, and so is a singlet where that lowers it. Each species has the spin that is lowest in ωB97M-V, which is the main method. ωB97M(2) is a double hybrid. Its second-order term can fail badly for a partly filled d shell, above all in the first row.", "CCSD(T)": "On restricted Hartree–Fock orbitals, in x2c-TZVPPall, plus MP2's change on going to x2c-QZVPPall with added diffuse functions. Hf to Hg instead have cc-pwCVTZ-PP and cc-pwCVQZ-PP, with core potentials. The valence is correlated, with any shells just under it, and the rest is frozen. It isn't extrapolated to a complete basis.", "thermal_terms": "An ideal gas at 1 bar, of rigid rotors with PBE0-D3(BJ)'s unscaled harmonic vibrations. The entropy of modes under about 100 cm⁻¹ is damped by Grimme's formula. Only one conformer counts, so entropies and free energies of floppy molecules are rough. All the methods share these terms, and the spin–orbit shift.", "charges_and_bond_orders": "Intrinsic charges and spin populations come from the DFT code's own form of intrinsic atomic orbitals, and bond orders are Wiberg–Mayer indices in similar orbitals.", "spin_orbit_coupling": "Its shift is that of self-consistent two-component PBE0, in a triple-zeta basis with spin–orbit core potentials on heavy atoms. A light degenerate radical has its first-order lowering instead, and a free F, Cl or Br atom has its hydride's shift plus that lowering (an atom's from the DFT code's built-in PBE atom)."}, "check_against_measurements": "This reaction counts as unchecked, as the check had too few cases like it. On 30 measured transition metals' bond enthalpies (nearly all to F, Cl or methyl, and none of them to Zr or Hf), ωB97M-V is off by a mean of 18 kJ/mol (4.8%), and passes the marks that were set beforehand.", "check_of_the_search": "Of 139 random reactions that were searched again, with 2.5 times the effort and other random starts, 0 of 263 species and 2 of 32 saddles came out over 4 kJ/mol lower. The largest fall in a barrier was 41 kJ/mol (13%). The reaction enthalpies moved by a mean of 0.1 kJ/mol (0.04%). That leaves out 1 whose repeat hadn't ended.", "products_less_reactants": {"enthalpy_at_298_K_kJ_per_mol": {"ωB97M-V": 215.9, "PBE0-D3(BJ)": 225.6, "r²SCAN-D4": 235.5, "ωB97M(2)": 229.6, "CCSD(T)": 225.5}, "agreement": "The 5 values agree on its sign. They span 20 kJ/mol, or 9% of ωB97M-V's.", "its_parts_kJ_per_mol": {"ωB97M-V electronic energy": 243.6, "spin–orbit shift": -28.7, "PBE0-D3(BJ) zero-point energy": -1.3, "heating to 298 K": 2.3}, "PBE0-D3(BJ)_entropy_at_298_K_J_per_mol_K": 91, "ωB97M-V_Gibbs_energy_at_1_bar_kJ_per_mol": {"298 K": 189, "500 K": 170, "700 K": 151}, "D3(BJ)_dispersion's_part_of_PBE0's_value_kJ_per_mol": 4.3}, "the_broken_bond_in_PBE0-D3(BJ)": {"ligand": "I", "distances_Å": {"Au–I": 2.487}, "bond_order": 0.97, "relaxed_force_constant_N_per_m": 199, "ligand's_intrinsic_charge_e": -0.27, "ligand's_Bader_charge_e": -0.11, "electronic_energy_to_part_the_unrelaxed_fragments_kJ_per_mol": 253, "their_relaxation_afterwards_kJ_per_mol": {"the rest": 0, "the ligand": 0}}, "ceilings_on_the_rate": {"method": "A rough ceiling, as no path was searched: the equilibrium constant, times the rate at which the two products would rejoin if every collision of hard spheres 5 Å across did so, and at most kT/h. A barrier to rejoining, a change of spin or the need to line up makes the real rate lower, perhaps by powers of ten. It's the forward rate alone, in the high-pressure limit, so a small molecule at a reactor's pressure can be far slower, and a surface far faster. The rates aren't checked against measurements, and an error of 10 kJ/mol changes one 8-fold at 300 °C. The methods share their entropies, whose error can be tenfold too, and isn't in the spread.", "200 °C": {"log10_of_the_rate_per_s": {"ωB97M-V": -9.4, "PBE0-D3(BJ)": -10.5, "r²SCAN-D4": -11.6, "ωB97M(2)": -10.9, "CCSD(T)": -10.5}, "spread_across_methods_in_powers_of_ten": 2.2, "in_ωB97M-V": {"set_by": "the products' parting", "ΔH_kJ_per_mol": 217, "log10_of_the_prefactor_of_exp(−ΔH/RT)_per_s": 14.5}}, "300 °C": {"log10_of_the_rate_per_s": {"ωB97M-V": -5.3, "PBE0-D3(BJ)": -6.2, "r²SCAN-D4": -7.0, "ωB97M(2)": -6.5, "CCSD(T)": -6.1}, "spread_across_methods_in_powers_of_ten": 1.8, "in_ωB97M-V": {"set_by": "the products' parting", "ΔH_kJ_per_mol": 217, "log10_of_the_prefactor_of_exp(−ΔH/RT)_per_s": 14.5}}, "400 °C": {"log10_of_the_rate_per_s": {"ωB97M-V": -2.4, "PBE0-D3(BJ)": -3.1, "r²SCAN-D4": -3.9, "ωB97M(2)": -3.4, "CCSD(T)": -3.1}, "spread_across_methods_in_powers_of_ten": 1.5, "in_ωB97M-V": {"set_by": "the products' parting", "ΔH_kJ_per_mol": 218, "log10_of_the_prefactor_of_exp(−ΔH/RT)_per_s": 14.5}}}, "species": [{"species": "AuI", "name": "gold monoiodide", "formula": "AuI", "spin": "singlet", "spins_tried": ["singlet", "triplet"], "starts_relaxed": {"by the learned potential": 14, "by DFT, until clearly higher": 2}, "in_PBE0-D3(BJ)": {"bonds_to_the_centre": [{"ligand": "I", "count": 1, "distances_Å": {"Au–I": 2.487}, "bond_order": 0.97, "relaxed_force_constant_N_per_m": 199, "ligand's_intrinsic_charge_e": -0.27}], "centre's_charge_e": {"intrinsic": 0.27, "Bader": 0.11}, "dipole_moment_D": 2.9, "highest_filled_level_eV": -7.2, "orbital_gap_eV": 3.61, "zero_point_energy_kJ_per_mol": 1.3, "entropy_at_298_K_J_per_mol_K": 270, "strongest_harmonic_infrared_bands_[cm⁻¹,km/mol]": [[209, 1]], "atoms_Å": "Au 0.000 0.000 0.000; I 0.426 1.011 2.232"}}, {"species": "Au", "name": "gold atom", "formula": "Au", "spin": "doublet", "⟨S²⟩_in_ωB97M-V": 0.751, "in_PBE0-D3(BJ)": {"centre's_intrinsic_spin_population": 1.0, "dipole_moment_D": 0.0, "highest_filled_level_eV": -6.69, "orbital_gap_eV": 2.63, "zero_point_energy_kJ_per_mol": 0.0, "entropy_at_298_K_J_per_mol_K": 181, "atoms_Å": "Au 0.000 0.000 0.000"}}, {"species": "I", "name": "iodine atom", "formula": "I", "smiles": "[I]", "spin": "doublet", "⟨S²⟩_in_ωB97M-V": 0.753}], "run_times": ["search over shapes, conformers and spins, with the learned potential OrbMol-v2 (2 atoms): 7 s on 4 vCPUs (Intel Xeon).", "PBE0-D3(BJ) relaxations and vibrations, in the DFT code, 3 runs (1 to 2 atoms): 6 to 185 s each on 4 vCPUs (AMD EPYC).", "single points in four functionals, with PBE0's charges and bond orders, in the DFT code, 3 runs (1 to 2 atoms): 7 to 149 s each on 4 vCPUs (AMD EPYC).", "PBE0 single points without and with spin–orbit coupling, in the DFT code, 3 runs (1 to 2 atoms): 4 to 11 s each on 4 vCPUs (AMD EPYC).", "CCSD(T) in a triple-zeta basis, and MP2 in a quadruple-zeta one, in the DFT code (2 atoms): 13 s on 8 vCPUs (AMD EPYC).", "CCSD(T) in a triple-zeta basis, and MP2 in a quadruple-zeta one, in the DFT code, 2 runs (1 atoms): 5 to 8 s each on 4 vCPUs (AMD EPYC).", "PBE0-D3(BJ) single points of the two unrelaxed fragments, in the DFT code (1 atoms): 8 s on 4 vCPUs (AMD EPYC)."]}